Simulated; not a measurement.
{"formula": "SrIn", "space_group": "I4/mmm", "property": "plasma frequency and Fermi velocity", "method": {"name": "r²SCAN", "program": "The DFT code and BoltzTraP2 26.3.1", "known_error": "In our tests on 28 metals, its plasma frequencies missed the measured ones by 13% in the median and were mostly too high, most of all in the magnets Fe and FeSn, at 1.7 and 2.6 times the measured."}, "notes": ["BoltzTraP2 interpolated the bands from 196 irreducible k-points. The sums over the Fermi surface are at 300 K, without spin–orbit coupling. The plasma frequency is Drude's, unscreened. All electrons are taken to have one mean free path λ, which isn't calculated. Correlations that make electrons heavier are left out."], "values": {"plasma_frequency_eV": 3.39, "rms_fermi_velocity_1e5_m_per_s": 5.48, "resistivity_times_mean_free_path_1e-16_ohm_m2": 24.3, "lowest_plasma_frequency_eV": 2.55, "highest_plasma_frequency_eV": 4.63, "resistivity_times_mean_free_path_along_best_axis_1e-16_ohm_m2": 12.8, "resistivity_times_mean_free_path_along_worst_axis_1e-16_ohm_m2": 43.9}, "structure": {"cell": {"a": 7.702, "c": 8.898}, "sites": [["Sr", "4d", 0, 0.5, 0.25], ["Sr", "4e", 0, 0, 0.2012], ["In", "8h", 0.2925, 0.2925, 0]], "relaxed_in": "r²SCAN", "starting_structure": "a calculated one from the Alexandria database"}, "ground_state": {"method": "r²SCAN", "program": "dft", "energy_above_hull_meV_per_atom": 0, "magnetic_order": "none"}, "notes_on_the_results": {"notes": ["The plasma frequency is 2.55 eV in the ab plane and 4.63 along c, with a root mean square of 3.39. On their own k-mesh, these sums have 0.48 states per eV and atom at the Fermi level.", "The resistivity times λ is 43.9 × 10⁻¹⁶ Ω m² in the ab plane and 12.8 along c, with a harmonic mean of 24.3."]}, "run_times": {"this_property": ["r²SCAN single point with band energies, 2 runs (8 atoms, 192 k-points): 16 s (bands at 40 k-points) and 20 s (bands at 78 k-points) on 4 vCPUs (AMD EPYC).", "r²SCAN single point with band energies, 3 runs (8 atoms, 192 k-points): from 13 s (bands at 196 k-points) to 22 s (bands at 320 k-points) on 16 vCPUs (AMD EPYC), summing to 57 s.", "BoltzTraP2, band interpolation and Boltzmann transport, 3 runs (8 atoms, 4 bands): from 3 s (196 irreducible k-points) to 4 s (78 irreducible k-points) on 4 vCPUs (AMD EPYC), summing to 11 s.", "Together these used 18 vCPU-minutes."]}}